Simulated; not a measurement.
{"formula": "BaAg3Sn2", "space_group": "C2/m", "property": "Mössbauer parameters", "of": {"nucleus": "119Sn"}, "method": {"name": "r²SCAN", "program": "dft", "known_error": "In our tests its isomer shifts missed 27 measured ones by 0.12 mm/s on average, and its splittings were typically a quarter off, and too large for tin(II)."}, "notes": ["The parameters are for atoms at rest. Velocities are for the γ ray of 23.87 keV. The splitting has the sign of eQVzz, for the excited level's tabulated quadrupole moment Q of −132 mb (Stone, IAEA, INDC(NDS)-0833, 2021). A site's number counts its element's sites in the structure's order.", "The isomer shift is against CaSnO₃ or SnO₂, from the density at the nucleus by a straight line that is fitted to the measured shifts of 27 sites. How well it ranks similar crystals hasn't been tested.", "Spin–orbit coupling is left out, which can move the gradients at and beside Sn. In our tests it moved some heavy elements' by next to nothing, and Bi's in Bi₂Se₃ by over half."], "values": {"sites": {"Sn1": {"isomer_shift_mm_per_s": 2.04, "quadrupole_splitting_mm_per_s": 0.14, "Vzz_1e21_V_per_m2": -1.63, "asymmetry": 0.37, "Vzz_axis": "at 83° to its shortest bond (to Ag)"}, "Sn2": {"isomer_shift_mm_per_s": 1.99, "quadrupole_splitting_mm_per_s": -1.4, "Vzz_1e21_V_per_m2": 16.8, "asymmetry": 0.15, "Vzz_axis": "at 65° to its shortest bond (to Ag)"}}, "mean_isomer_shift_mm_per_s": 2.01}, "structure": {"cell": {"a": 17.894, "b": 4.727, "c": 8.124, "beta": 115.11}, "sites": [["Ba", "4i", 0.1508, 0, 0.0793], ["Ag", "4i", 0.0257, 0, 0.3623], ["Ag", "4i", 0.3079, 0, 0.5404], ["Ag", "4i", 0.4109, 0, 0.3497], ["Sn", "4i", 0.1836, 0, 0.665], ["Sn", "4i", 0.4761, 0, 0.8074]], "relaxed_in": "r²SCAN", "starting_structure": "a calculated one from the Alexandria database"}, "ground_state": {"method": "r²SCAN", "program": "dft", "energy_above_hull_meV_per_atom": 62, "magnetic_order": "none"}, "notes_on_the_results": {"notes": ["At Sn1, a coarser mesh of k-points changes the quadrupole splitting by 0.02 mm/s.", "By Löwdin's projections, Sn1's valence shell holds 1.55 s and 3.22 p electrons, of which the p orbital along the axis of Vzz holds 1.08 electrons, and the two across it 1.07 each on average; Sn2's valence shell holds 1.48 s and 3.12 p electrons, of which the p orbital along the axis of Vzz holds 0.88 electrons, and the two across it 1.12 each on average. These counts move charge from anions to cations, so they compare only between sites with like neighbours, and to about 0.03 electron. In our tests such counts followed large changes of a gradient, but not always those of about 10%. In a few test crystals an s electron was worth about +3.6 mm/s of shift, and a p electron −0.4."]}, "run_times": {"this_property": ["r²SCAN single point with electric field gradients, 2 runs (12 atoms): 23 s (288 k-points) and 43 s (648 k-points) on 16 vCPUs (Intel Xeon).", "r²SCAN single point (12 atoms, 288 k-points): 27 s on 16 vCPUs (Intel Xeon).", "Together these used 25 vCPU-minutes."]}}